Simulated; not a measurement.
{"formula": "SrY3Fe4O12", "space_group": "Pm", "property": "plasma frequency and Fermi velocity", "method": {"name": "r²SCAN+U (U = 2.5 eV on Fe)", "program": "The DFT code and BoltzTraP2 26.3.1", "known_error": "In our tests on 28 metals, its plasma frequencies missed the measured ones by 13% in the median and were mostly too high, most of all in the magnets Fe and FeSn, at 1.7 and 2.6 times the measured."}, "notes": ["BoltzTraP2 interpolated the bands from 699 irreducible k-points. The sums over the Fermi surface are at 300 K, without spin–orbit coupling. The plasma frequency is Drude's, unscreened. All electrons are taken to have one mean free path λ, which isn't calculated. Correlations that make electrons heavier are left out.", "These figures depend on the U, and this method can leave a real Mott insulator metallic.", "These are the figures of the magnetic order that is given, and can change much with that order.", "The remaining notes are on the crystal's structure and ground state.", "r²SCAN+U can choose the wrong magnetic order, or give one to a crystal that really has none."], "caution": "The crystal's structure or ground state is in some doubt; see the notes after the results.", "structure": {"cell": {"a": 5.358, "b": 7.577, "c": 5.602, "beta": 90.15}, "sites": [["Sr", "1a", -0.0001, 0, 0.0005], ["Y", "1a", 0.4733, 0, 0.5187], ["Y", "1b", 0.5074, 0.5, 0.3908], ["Y", "1b", 0.9731, 0.5, 0.8819], ["Fe", "2c", 0.4858, 0.2512, 0.9558], ["Fe", "2c", 0.9933, 0.2506, 0.448], ["O", "1a", 0.5564, 0, 0.9178], ["O", "1a", 0.8875, 0, 0.4395], ["O", "1b", 0.0925, 0.5, 0.4799], ["O", "1b", 0.3825, 0.5, 0.9934], ["O", "2c", 0.2004, 0.2149, 0.7427], ["O", "2c", 0.3064, 0.205, 0.2668], ["O", "2c", 0.6971, 0.3072, 0.6566], ["O", "2c", 0.7899, 0.3102, 0.1532]], "relaxed_in": "r²SCAN+U (U = 2.5 eV on Fe)", "starting_structure": "a guess, made by putting other elements into another crystal's structure, and relaxing or resizing it with learned potentials"}, "values": {"plasma_frequency_eV": 1.62, "rms_fermi_velocity_1e5_m_per_s": 2.8, "resistivity_times_mean_free_path_1e-16_ohm_m2": 53.9, "lowest_plasma_frequency_eV": 0.67, "highest_plasma_frequency_eV": 2.58, "resistivity_times_mean_free_path_along_best_axis_1e-16_ohm_m2": 22.0, "resistivity_times_mean_free_path_along_worst_axis_1e-16_ohm_m2": 250, "spin_polarisation_of_current_percent": 3}, "ground_state": {"method": "r²SCAN+U", "program": "dft", "energy_above_hull_meV_per_atom": 27, "magnetic_order": "ferrimagnetic", "kind_of_order_is_decided_in_this_method": false}, "notes_on_the_results": {"notes": ["The plasma frequency is 2.58 eV along b, 0.88 at 3° from [101] and 0.67 at 5° from [10−1], with a root mean square of 1.62.", "The resistivity times λ is 22.0 × 10⁻¹⁶ Ω m² along b, 161 at 4° from [101] and 250 at 6° from [10−1], with a harmonic mean of 53.9.", "The mean plasma frequency is 1.17 eV for the spin of the positive moments and 1.13 eV for the spin of the negative moments, which add in squares. In these sums the two spins have 0.07 and 0.07 states per eV and atom, with root-mean-square velocities of 2.88 and 2.72 × 10⁵ m/s. With one relaxation time, the current's spin polarisation is 3%, in favour of the spin of the positive moments.", "The remaining notes are on the crystal's structure and ground state.", "Its opposed Fe moments are equal, as in an antiferromagnet, and it counts as ferrimagnetic only because no symmetry relates their sites.", "The ground state's Fermi level lies about 0.4 eV below a gap of about 1.6 eV, with 1 hole between them for every 20 atoms. A functional without exact exchange, or a high symmetry, can spread out a carrier that the real crystal traps.", "The crystal comes out as a metal with its U, which suits insulators: a U favours moments, and an order of charges or orbitals that would open a gap can be missed."]}, "run_times": {"this_property": ["r²SCAN+U single point with band energies, 6 runs (20 atoms, 392 k-points, spin-polarised): from 82 s (bands at 108 k-points) to 2.4 min (bands at 320 k-points) on 16 vCPUs (AMD EPYC), summing to 12 min.", "BoltzTraP2, band interpolation and Boltzmann transport, 3 runs (20 atoms, 7 bands): from 3 s (108 irreducible k-points) to 5 s (699 irreducible k-points) on 4 vCPUs (AMD EPYC), summing to 11 s.", "Together these used 3.2 vCPU-hours."]}}